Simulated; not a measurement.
{"step": "CH3CH2I* → CH3CHI* + H*", "covered_by": "I*, 5 in the cell, or 4.9 a nm²", "face": "Ru(0001)", "about": "Part of a network of reactions for the thermal atomic layer deposition of Ru on itself. The slab was cut from the crystal at rev-vdW-DF2's lattice (a = 2.711, c = 4.276 Å), and is 6.4 Å thick, with its lowest 50% of atoms held. In rev-vdW-DF2's tests of this slab with Cl, CO and an adatom, a finer k-mesh than the energies' moved an energy of adsorption by up to 0.01 eV (0.5%), a wider cell (where the site was the same) by 0.01 eV (0.6%), and more held layers by 0.07 eV (3.3%), where the percentages are of those energies' mean size.", "method": "Plane-wave PAW DFT in our DFT code. rev-vdW-DF2 made the structures and vibrations, from starts that learned potentials proposed, and r²SCAN+rVV10, optB88-vdW and RPBE are single points on those structures. optB88-vdW is close kin to rev-vdW-DF2, so their agreement shows little. RPBE has no dispersion, so it binds large fragments too weakly, to the slab and to each other. A star marks what is adsorbed. Energies are electronic, with no zero-point energy unless they say so. PET-MAD ran with D3 dispersion. The slab is Ru64, with its lowest 32 atoms held, in a cell of 1.02 nm² by 25 Å, with a dipole correction. Its k-mesh is 2×2 shifted for structures and 3×3 shifted for energies, which are extrapolated from a Gaussian smearing of 0.2 eV. Each energy had a search for lower electronic states. rev-vdW-DF2's also tested for a magnet, and the other methods have spin only where it found one. In a bond or a structure the slab's atoms are marked (s) and the layer's (l), and z is from the slab's highest atom under the layer alone. Atoms count as bonded within 1.22 times the sum of their covalent radii plus 0.1 Å, and hollows of different stacking aren't told apart. Wavenumbers are with the slab held still, so by the reduced mass the stretch of a bond to one of its atoms is too low, by up to about half where that atom is much the lighter. The layer is held still too, so the stretch of a heavy atom's bond to one of its light atoms can be several times too low. The layer's copies are spectators, and whatever the equation names is added to them. Every structure has that same count, which stay whole on the slab but are arranged anew, and its energy is taken against the layer alone, as its own search arranged it, which needn't be the lowest way. What is added can squeeze the spectators into the rest of a small cell, which can cost more than on a wide face at this coverage. Only a metal atom that is added, bare or in a complex, may bond to spectators, and not if one of its ligands is their like. Any other bond to one counts as another species, and so as another step. Whether such a layer would form, or last at a process's temperature, isn't tested here. Each reactant and product is at its lowest found, in a cell of its own with the whole layer.", "the_layer_alone_in_rev-vdW-DF2": {"copies_by_their_bonds": {"I to 3 Ru": 4, "I to 2 Ru": 1}}, "search": "The learned potential PET-MAD began 18 scans and 40 guesses with the bonds half made, tried tops in 80 further arrangements of the spectators, and refined the lowest. DFT tried 3 of its lowest paths, and a lower one may exist. Moves between sites, of the spectators too, are taken to be faster than the step.", "known_errors": ["Against 15 barriers of small molecules on Ru, Rh, Ir and NiAl, derived from measurements (three are those of functionals that match molecular beams, one of them RPBE), the mean absolute error was 0.41 eV (46% of the mean size) in rev-vdW-DF2, 0.50 (55%) in r²SCAN+rVV10, 0.35 (39%) in optB88-vdW and 0.16 (18%) in RPBE. On average rev-vdW-DF2 put the 7 from the gas 0.56 eV (77%) too low, the 5 splittings on the surface 0.29 eV (31%) too low and the 3 recombinations 0.28 eV (22%) too high. In rev-vdW-DF2, 29 differences between them of over 0.2 eV (0.87 on average) were 58% off, and 86% had the right sign. So rev-vdW-DF2 missed our pass mark (0.2 eV and 25%, with differences under 50% off and 85% right in sign). RPBE met it. Trends between faces are barely tested. No measured case had a halogen, a precursor or a large ligand, or was on Mo or a silicide.", "That check is of clean faces. Among spectators only two values were checked, water's binding among O on Ru and CO's barrier to burning among O on Rh (with 0.44 of a layer, against the measured 0.5), and the mean absolute error was 0.18 eV (20% of the mean size) in rev-vdW-DF2, 0.33 (37%) in r²SCAN+rVV10, 0.18 (21%) in optB88-vdW and 0.27 (30%) in RPBE. These are too few for a pass.", "A lower arrangement may exist. A fragment that is no step's reactant has seldom had such a start.", "Of 161 random states and tops on covered faces, a search twice as long from another seed found one lower by over 0.1 eV for 29 (18%), by 1.12 eV at most, and only a higher one for 25. It found one for 1 of the 2 that had none.", "In 14 random cases with no spin in the narrower cells, VASP's r²SCAN+rVV10 gave the saddles' heights over their two ends within 0.008 eV of this program's on average (1.0% of their mean size), and 0.04 eV at worst."], "outcome": "The top is a saddle that was converged on DFT's forces, with a negative curvature along its mode. DFT relaxations from its two sides gave the structures before and after it. Those could stop at 0.05 eV/Å, so either may be a shelf and no true minimum.", "top_above_the_reactants_eV": {"covered": {"rev-vdW-DF2": 1.01, "r²SCAN+rVV10": 1.02, "optB88-vdW": 1.15, "RPBE": 1.56, "range": "0.55 eV, 46% of their mean size (0.14 eV without RPBE)"}}, "top_above_the_free_molecule_eV": {"covered": {"rev-vdW-DF2": 0.29, "r²SCAN+rVV10": 0.14, "optB88-vdW": 0.39, "RPBE": 1.97, "range": "1.83 eV, 262% of their mean size (0.25 eV without RPBE)", "signs": "agree"}}, "top_above_the_products_eV": {"covered": {"rev-vdW-DF2": 0.65, "r²SCAN+rVV10": 0.67, "optB88-vdW": 0.72, "RPBE": 0.55, "range": "0.17 eV, 26% of their mean size (0.07 eV without RPBE)"}}, "reaction_energy_eV": {"covered": {"rev-vdW-DF2": 0.37, "r²SCAN+rVV10": 0.35, "optB88-vdW": 0.43, "RPBE": 1.01, "range": "0.66 eV, 122% of their mean size (0.08 eV without RPBE)", "signs": "agree"}}, "rates": {"about": "By transition-state theory, at kT/h over the highest in free energy of the top and the two sides, with no tunnelling, diffusion or count of equivalent paths. Where two fragments meet, a constant is per site, and is to be multiplied by both coverages. The adsorbate's atoms vibrate harmonically on a rigid slab, with imaginary modes and those under 50 cm⁻¹ raised to that, which understates the entropy of what is loosely bound. They leave out the layer's own vibrations and the entropy of its arrangements.", "°C": [200, 300, 400], "forward": {"rev-vdW-DF2_zero_point_change_to_the_top_eV": -0.18, "rev-vdW-DF2_prefactor_over_the_top_at_300_°C_per_s": "1.2e+12", "log10_rate_constant_per_s": {"rev-vdW-DF2": [3.2, 4.8, 5.9], "r²SCAN+rVV10": [3.1, 4.7, 5.9], "optB88-vdW": [1.7, 3.6, 4.9], "RPBE": [-2.6, 0.0, 1.8], "range": [5.8, 4.8, 4.1], "range_without_RPBE": [1.5, 1.2, 1.0]}}, "backward": {"rev-vdW-DF2_zero_point_change_to_the_top_eV": -0.02, "rev-vdW-DF2_prefactor_over_the_top_at_300_°C_per_s": "9.1e+12", "log10_rate_constant_per_s": {"rev-vdW-DF2": [6.3, 7.5, 8.4], "r²SCAN+rVV10": [6.1, 7.3, 8.2], "optB88-vdW": [5.5, 6.9, 7.8], "RPBE": [7.3, 8.3, 9.0], "range": [1.8, 1.4, 1.2], "range_without_RPBE": [0.8, 0.6, 0.6]}}, "from_the_gas": {"about": "Of an ideal gas that is trapped at every collision, and then either leaves or takes this step, on 15 sites a nm². It assumes a free way to where the path begins, which may be a ready hole in the layer, so the real chance may be orders of magnitude lower.", "collisions_per_site_and_s_at_10_Pa": [6500.0, 5900.0, 5400.0], "log10_chance_per_collision_if_the_way_in_is_free": {"rev-vdW-DF2": [-6.5, -6.0, -5.7], "r²SCAN+rVV10": [-4.8, -4.6, -4.5], "optB88-vdW": [-7.5, -6.9, -6.4], "RPBE": [-24.3, -20.8, -18.2], "range": [19.5, 16.2, 13.7], "range_without_RPBE": [2.7, 2.3, 1.9]}}}, "in_rev-vdW-DF2": {"apart": {"CH3CH2I*": "I to 1 Ru", "CH3CHI*": "C to 1 Ru; I to 1 Ru", "H*": "H to 3 Ru"}, "along_the_path": {"before": {"eV_against_the_top_on_the_structures_mesh": -0.83, "parting_C5–H6_Å": 1.1, "bonded": "I to 1 Ru"}, "top": {"eV_against_the_top_on_the_structures_mesh": 0.0, "parting_C5–H6_Å": 1.52, "bonded": "C to 1 Ru; H to 1 Ru; I to 1 Ru"}, "after": {"eV_against_the_top_on_the_structures_mesh": -0.44, "parting_C5–H6_Å": 2.23, "bonded": "C to 1 Ru; H to 3 Ru; I to 1 Ru"}}, "at_the_top": {"bonds_to_the_slab_Å": {"C5–Ru(s)": [2.32], "H6–Ru(s)": [1.72], "I8–Ru(s)": [2.67]}, "own_bonds_Å": {"C1–H2": 1.1, "C1–H3": 1.1, "C1–H4": 1.1, "C1–C5": 1.51, "C5–H7": 1.09, "C5–I8": 2.23}, "bader_charge_e": -0.1, "bader_charges_e": {"C1": 0.03, "H2": 0.01, "H3": 0.01, "H4": 0.02, "C5": -0.3, "H6": -0.02, "H7": 0.06, "I8": 0.1}, "work_function_eV": {"the_layer_alone": 4.36, "with_it": 4.07}, "wavenumbers_cm-1": "963i 67 74 110 137 209 255 304 307 361 448 883 935 988 1016 1192 1345 1416 1426 1650 2925 2986 3003 3024", "to_the_nearest_spectators_Å": ["H7–I(l) 2.55", "H4–I(l) 2.87", "I8–I(l) 3.68"]}}, "notes": ["The clean face's top is no saddle.", "In RPBE the reactant lies above the free molecule at this structure, so barriers and rates from that state mean little there."], "doubts": ["The barrier to getting through the layer from the gas has no estimate here, and may be what limits this step."], "run_times": ["a search for a fragment's layers with the learned potential PET-MAD (74 atoms): 681 s on 16 vCPUs (AMD EPYC).", "anneals by molecular dynamics, and relaxations with a learned potential, and not DFT (69 atoms): 105 s on one shared H100.", "relaxations with a learned potential, and not DFT (69 atoms): 1 s on one shared H100.", "rev-vdW-DF2 relaxation of a slab in our DFT code, 4 runs (69 atoms): 34 to 53 s each on 16 vCPUs (AMD EPYC).", "rev-vdW-DF2 single point on a slab in our DFT code, with a search for lower electronic states, 4 runs (69 to 77 atoms): 26 to 603 s each on 16 vCPUs (AMD EPYC, Intel Xeon).", "a search for a fragment's poses with the learned potential PET-MAD (72 atoms): 176 s on 16 vCPUs (AMD EPYC).", "a search for a step's saddles with the learned potential PET-MAD, 2 runs (72 to 77 atoms): 1,483 to 2,262 s each on 16 vCPUs (AMD EPYC, Intel Xeon).", "a search for a fragment's poses among spectators with the learned potential PET-MAD (77 atoms): 353 s on 16 vCPUs (Intel Xeon).", "rev-vdW-DF2 search for a saddle and its ends in our DFT code, with the learned potential PET-MAD choosing the steps (77 atoms): 1,403 s on 16 vCPUs (Intel Xeon).", "r²SCAN+rVV10 single point on a slab in our DFT code, with a search for lower electronic states, 2 runs (69 to 77 atoms): 163 to 338 s each on 16 vCPUs (AMD EPYC, Intel Xeon).", "optB88-vdW single point on a slab in our DFT code, with a search for lower electronic states, 2 runs (69 to 77 atoms): 63 to 80 s each on 16 vCPUs (Intel Xeon).", "RPBE single point on a slab in our DFT code, with a search for lower electronic states, 2 runs (69 to 77 atoms): 62 to 181 s each on 16 vCPUs (AMD EPYC, Intel Xeon).", "rev-vdW-DF2 force constants of an adsorbate by finite differences in our DFT code, 2 runs (77 atoms): 411 to 551 s each on 16 vCPUs (AMD EPYC)."]}